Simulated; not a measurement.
{"subject": "Diffusion of Pb along the Σ9 (114)[1-10] symmetric tilt boundary of Mo (bcc)", "series": ["Solutes and the host's own atoms diffusing along the Σ9 (114)[1-10] symmetric tilt boundary of Mo (bcc), in which the moving element changes", "Diffusion of Pb along grain boundaries of Mo (bcc), in which the boundary changes", "Diffusion of Pb along the Σ9 (114)[1-10] symmetric tilt boundary of metals, in which the host changes"], "method": "Plane-wave PAW r²SCAN, at a cutoff of 450 eV, with no spin–orbit coupling, zero-point energy, tunnelling or entropy. The periodic cell has 144 sites and one defect, 8.9 Å from its images. Its size is fixed, as are the atoms at its second boundary, 13.6 Å away. The perfect crystal's cell has 128 sites, and meshes that are about as dense. A learned potential proposed the defect's forms and the hops between them, some of several atoms at once, within about 4.5 Å of the boundary. An optimiser of ours then relaxed on r²SCAN's forces the forms that might be lowest, and the forms and saddles of the lowest routes, aiming at 0.03 eV/Å, on 5 k-points and with a Gaussian smearing of 0.25 eV. Those runs had no spin. It passed by those of the host's hops that the potential, corrected by the case's DFT results, put about 0.3 eV or more under their route's top. For some lesser hop it found only a path that stays under the route's top, and no saddle. Hops in which atoms pass from site to site in a ring round the cell were left out. Each relaxed hop was traced from end to end, in steps that move no atom by more than about 1 Å, so a short one may have no points but its ends and its top. No frequencies were calculated. Each energy is a single point on 24 k-points, with a search for lower electronic states, extrapolated from a smearing of 0.15 eV. There the program solves a few k-points and interpolates to the rest, and the search's trials take a coarser mesh. The other methods are such single points on r²SCAN's deciding structures, on 24 k-points, scaled to their own volume of Mo: PBEsol (300 eV, lengths × 0.9932) and RPBE (300 eV, lengths × 1.008). Lengths, charges and moments are r²SCAN's. A route is a chain of hops that carries Pb on without end, at least partly along the named direction, and its migration barrier is its highest point over that defect's lowest form. A guest and its vacancy or extra atom travel together, within about half the cell's width, so routes on which they part are left out. Each activation energy counts from the lowest state in its own cell, so where the boundary binds the mover it can have a higher one than the crystal and still carry more. An activation energy adds the cost of forming that defect from the lowest state of Pb in the same cell, with the host's atoms taken from or given to the perfect crystal.", "known_errors": "In random cases without a gap, a second search, twice as hard and on another potential, changed the easiest direction's value by 0.03 eV on average (2% of the mean value), and by over 0.1 eV in 4 of 32, and the other direction's by 0.02 eV on average (1% of the mean value), and by over 0.1 eV in 3 of 32. In tests, mostly of metals' grain boundaries, a new search in a cell of about twice the area changed the easiest direction's value by 0.15 eV on average (8% of the mean value), and by over 0.1 eV in 7 of 12, and the other direction's by 0.13 eV on average (6% of the mean value), and by over 0.1 eV in 3 of 11. One ordered boundary or interface at 0 K isn't a real one, which is more disordered and has many routes.", "lab_check": "This sort missed its lab check, of activation energies in metals. Differences between guests in one metal were off by 0.41 eV, or 148% of their measured size. Differences between metals' self-diffusion were off by 0.50 eV, or 54% of their measured size. Most guests' measurements are of the triple product, which includes segregation, and were compared with the route's top over the guest in the perfect crystal. The median of three of our higher-energy boundaries stood for a polycrystal. Each was taken in its easiest direction, though a real polycrystal needs the harder ones too.", "clean_boundary": {"method": "r²SCAN", "crystal": "bcc", "sigma": 9, "disorientation_deg": 38.94, "energy_J_m2": 2.092, "excess_volume_A": 0.28, "work_of_separation_J_m2": 4.62, "roomiest_hole_radius_A": 2.16, "roomiest_hole_radius_in_the_bulk_A": 1.76, "repeat_in_coincidence_cells": 1, "found_by": "A search of 4,079 trials on interatomic potentials, ranked by the learned PET-MAD, varied the grains' slide, the boundary's number of atoms and its repeat, at the crystal's composition. r²SCAN relaxed the lowest candidates, and this is the lowest of those that ended soundly, or the simplest that ties with it."}, "doubts": ["Some of these results are doubtful; see the notes after them."], "in_the_perfect_crystal": [{"defect": "Pb on a site", "searched": {"PET-MAD": {"starts": 5, "forms": 1}, "r²SCAN": {"forms": 1}}, "forms": [{"form": "A", "Pb": {"neighbours_A": {"Mo": [2.82, 2.82, 2.82, 2.82, 2.82, 2.82, 2.82, 2.83, 3.15, 3.15, 3.15, 3.15, 3.15, 3.15]}, "next_atom_beyond_those_A": 4.47, "Voronoi_volume_A3": 16.9, "from_the_nearest_Mo_site_A": 0.0, "Bader_charge_e": -0.39}, "over_the_lowest_form_eV": {"r²SCAN": 0.0}}], "lowest_form_over_the_lowest_state_of_Pb_here_eV": {"r²SCAN": 0.0, "PBEsol": 0.0, "RPBE": 0.0}}, {"defect": "Pb in place of Mo, with one Mo vacancy", "searched": {"PET-MAD": {"starts": 25, "forms": 6, "paths": 14}, "r²SCAN": {"forms": 2, "paths": 2}}, "forms": [{"form": "A", "Pb": {"neighbours_A": {"Mo": [2.76, 2.76, 2.76, 2.92, 2.92, 2.93, 2.97, 2.97, 2.97, 3.12, 3.37, 3.37, 3.37]}, "next_atom_beyond_those_A": 4.13, "Voronoi_volume_A3": 19.2, "from_the_nearest_Mo_site_A": 0.39, "Bader_charge_e": -0.32}, "emptiest_Mo_site_before_it_was_emptied": {"neighbours_A": {"Mo": [2.73, 2.73, 2.73, 2.73, 2.73, 2.73, 2.73, 2.73, 3.15, 3.15, 3.15, 3.15, 3.15, 3.15]}, "next_atom_beyond_those_A": 4.46, "Voronoi_volume_A3": 15.6}, "nearest_atom_to_that_site_now_A": 2.34, "Pb_to_that_A": 2.34, "over_the_lowest_form_eV": {"r²SCAN": 0.0}}, {"form": "B", "Pb": {"neighbours_A": {"Mo": [2.82, 2.82, 2.82, 2.82, 2.82, 2.83, 2.84, 2.84, 3.13, 3.13, 3.14, 3.14, 3.17, 3.17]}, "next_atom_beyond_those_A": 4.46, "Voronoi_volume_A3": 16.9, "from_the_nearest_Mo_site_A": 0.03, "Bader_charge_e": -0.38}, "emptiest_Mo_site_before_it_was_emptied": {"neighbours_A": {"Mo": [2.73, 2.73, 2.73, 2.73, 2.73, 2.73, 2.73, 2.73, 3.15, 3.15, 3.15, 3.15, 3.15, 3.15]}, "next_atom_beyond_those_A": 4.46, "Voronoi_volume_A3": 15.6}, "nearest_atom_to_that_site_now_A": 2.67, "Pb_to_that_A": 4.43, "over_the_lowest_form_eV": {"r²SCAN": 0.93}}], "lowest_form_over_the_lowest_state_of_Pb_here_eV": {"r²SCAN": 2.08, "PBEsol": 2.03, "RPBE": 1.82}, "main_hops": [{"hop": 1, "between_forms": ["A", "A"], "atoms_that_move_A": [["Pb", 1.96]], "Pb_at_the_top": {"neighbours_A": {"Mo": [2.74, 2.74, 2.74, 2.74, 2.75, 2.75]}, "next_atom_beyond_those_A": 3.42, "Voronoi_volume_A3": 20.6, "Bader_charge_e": -0.2}, "top_over_its_two_ends_eV": {"r²SCAN": [0.34, 0.34]}, "top_over_the_lowest_form_eV": {"r²SCAN": 0.34}}, {"hop": 2, "between_forms": ["A", "B"], "atoms_that_move_A": [["Mo", 2.67]], "Mo_at_the_top": {"neighbours_A": {"Mo": [2.61, 2.68, 2.69, 2.7, 2.71, 2.82, 3.15, 3.15], "Pb": [3.05]}, "next_atom_beyond_those_A": 3.6, "Voronoi_volume_A3": 19.2, "Bader_charge_e": 0.11}, "top_over_its_two_ends_eV": {"r²SCAN": [1.87, 0.95]}, "top_over_the_lowest_form_eV": {"r²SCAN": 1.87}}], "lowest_route_in_any_direction": {"hops_in_a_repeat": 7, "repeat_A": 2.74, "highest_hop": 2, "migration_barrier_eV": {"r²SCAN": 1.87, "PBEsol": 1.77, "RPBE": 1.71}}}, {"defect": "Pb as an interstitial, or on a site beside an interstitial Mo atom", "not_calculated": "The learned potential put this defect's forms, and any routes that it found, over 1 eV above another's."}], "at_the_boundary": [{"defect": "Pb on a site", "searched": {"PET-MAD": {"starts": 28, "forms": 12}, "r²SCAN": {"forms": 1}}, "forms": [{"form": "A", "Pb": {"height_A": 0.08, "neighbours_A": {"Mo": [2.83, 3.01, 3.06, 3.09, 3.09, 3.12, 3.12, 3.12, 3.12, 3.15, 3.21, 3.32, 3.32, 3.36, 3.36, 3.65, 3.67]}, "next_atom_beyond_those_A": 4.46, "Voronoi_volume_A3": 20.6, "from_the_nearest_Mo_site_A": 0.22, "Bader_charge_e": -0.14}, "over_the_lowest_form_eV": {"r²SCAN": 0.0}}], "lowest_form_over_the_lowest_state_of_Pb_here_eV": {"r²SCAN": 0.0, "PBEsol": 0.0, "RPBE": 0.0}}, {"defect": "Pb in place of Mo, with one Mo vacancy", "searched": {"PET-MAD": {"starts": 284, "forms": 288, "paths": 763}, "r²SCAN": {"forms": 30, "paths": 19, "further_tops_looked_at": 32}}, "forms": [{"form": "A", "Pb": {"height_A": 0.11, "neighbours_A": {"Mo": [3.01, 3.04, 3.12, 3.12, 3.14, 3.14, 3.16, 3.17, 3.17, 3.17, 3.22, 3.25, 3.25, 3.32]}, "next_atom_beyond_those_A": 3.72, "Voronoi_volume_A3": 21.9, "from_the_nearest_Mo_site_A": 0.36, "Bader_charge_e": -0.16}, "emptiest_Mo_site_before_it_was_emptied": {"height_A": 0.08, "neighbours_A": {"Mo": [2.55, 2.6, 2.64, 2.67, 2.67, 2.67, 2.67, 2.96, 2.97, 3.07, 3.07]}, "next_atom_beyond_those_A": 4.21, "Voronoi_volume_A3": 15.1}, "nearest_atom_to_that_site_now_A": 2.24, "Pb_to_that_A": 2.33, "over_the_lowest_form_eV": {"r²SCAN": 0.0}}, {"form": "B", "Pb": {"height_A": 1.44, "neighbours_A": {"Mo": [2.89, 2.89, 2.92, 2.94, 2.97, 2.97, 3.04, 3.15, 3.15, 3.43, 3.43, 3.53]}, "next_atom_beyond_those_A": 3.75, "Voronoi_volume_A3": 21.4, "from_the_nearest_Mo_site_A": 1.19, "Bader_charge_e": -0.24}, "emptiest_Mo_site_before_it_was_emptied": {"height_A": 1.47, "neighbours_A": {"Mo": [2.63, 2.64, 2.67, 2.67, 2.68, 2.68, 2.73, 2.85, 3.07, 3.17, 3.17, 3.29, 3.29]}, "next_atom_beyond_those_A": 4.32, "Voronoi_volume_A3": 15.7}, "nearest_atom_to_that_site_now_A": 1.57, "Pb_to_that_A": 1.57, "over_the_lowest_form_eV": {"r²SCAN": 0.42}}, {"form": "C", "Pb": {"height_A": 0.21, "neighbours_A": {"Mo": [2.82, 3.02, 3.02, 3.04, 3.1, 3.1, 3.11, 3.14, 3.18, 3.26, 3.27, 3.34, 3.37, 3.42, 3.52, 3.74]}, "next_atom_beyond_those_A": 4.4, "Voronoi_volume_A3": 21.4, "from_the_nearest_Mo_site_A": 0.11, "Bader_charge_e": -0.2}, "emptiest_Mo_site_before_it_was_emptied": {"height_A": 2.09, "neighbours_A": {"Mo": [2.6, 2.64, 2.72, 2.73, 2.73, 2.8, 2.89, 2.89, 3.12, 3.12, 3.16, 3.17, 3.17]}, "next_atom_beyond_those_A": 4.03, "Voronoi_volume_A3": 16.2}, "nearest_atom_to_that_site_now_A": 2.42, "Pb_to_that_A": 2.92, "over_the_lowest_form_eV": {"r²SCAN": 1.06}}, {"form": "D", "Pb": {"height_A": 1.79, "neighbours_A": {"Mo": [2.69, 2.82, 2.87, 3.0, 3.01, 3.04, 3.07, 3.12, 3.13, 3.15, 3.31, 3.32]}, "next_atom_beyond_those_A": 3.51, "Voronoi_volume_A3": 19.7, "from_the_nearest_Mo_site_A": 0.4, "Bader_charge_e": -0.31}, "emptiest_Mo_site_before_it_was_emptied": {"height_A": 0.08, "neighbours_A": {"Mo": [2.55, 2.6, 2.64, 2.67, 2.67, 2.67, 2.67, 2.96, 2.97, 3.07, 3.07]}, "next_atom_beyond_those_A": 4.21, "Voronoi_volume_A3": 15.1}, "nearest_atom_to_that_site_now_A": 2.23, "Pb_to_that_A": 3.97, "over_the_lowest_form_eV": {"r²SCAN": 1.53}}, {"form": "E", "Pb": {"height_A": 1.79, "neighbours_A": {"Mo": [2.68, 2.75, 2.93, 2.93, 3.05, 3.06, 3.08, 3.18, 3.2, 3.21, 3.35]}, "next_atom_beyond_those_A": 3.5, "Voronoi_volume_A3": 21.7, "from_the_nearest_Mo_site_A": 0.37, "Bader_charge_e": -0.24}, "emptiest_Mo_site_before_it_was_emptied": {"height_A": 0.3, "neighbours_A": {"Mo": [2.64, 2.85, 2.89, 2.89, 3.02, 3.07, 3.07, 3.14, 3.21, 3.21, 3.29, 3.29, 3.3, 3.38, 3.38, 3.41]}, "next_atom_beyond_those_A": 3.83, "Voronoi_volume_A3": 19.3}, "nearest_atom_to_that_site_now_A": 2.45, "Pb_to_that_A": 2.57, "over_the_lowest_form_eV": {"r²SCAN": 1.98}}, {"form": "F", "Pb": {"height_A": 1.45, "neighbours_A": {"Mo": [2.72, 2.74, 2.78, 2.78, 2.82, 2.82, 2.83, 3.02, 3.06, 3.13, 3.13]}, "next_atom_beyond_those_A": 3.56, "Voronoi_volume_A3": 17.6, "from_the_nearest_Mo_site_A": 0.06, "Bader_charge_e": -0.49}, "emptiest_Mo_site_before_it_was_emptied": {"height_A": 1.47, "neighbours_A": {"Mo": [2.63, 2.64, 2.67, 2.67, 2.68, 2.68, 2.73, 2.85, 3.07, 3.17, 3.17, 3.29, 3.29]}, "next_atom_beyond_those_A": 4.32, "Voronoi_volume_A3": 15.7}, "nearest_atom_to_that_site_now_A": 1.71, "Pb_to_that_A": 4.46, "host_atoms_well_off_their_sites": 1, "over_the_lowest_form_eV": {"r²SCAN": 1.98}}, {"form": "G", "Pb": {"height_A": 1.47, "neighbours_A": {"Mo": [2.71, 2.72, 2.73, 2.74, 2.78, 2.79, 2.81, 3.07, 3.07, 3.1]}, "next_atom_beyond_those_A": 3.58, "Voronoi_volume_A3": 17.8, "from_the_nearest_Mo_site_A": 0.05, "Bader_charge_e": -0.54}, "emptiest_Mo_site_before_it_was_emptied": {"height_A": 1.47, "neighbours_A": {"Mo": [2.63, 2.64, 2.67, 2.67, 2.68, 2.68, 2.73, 2.85, 3.07, 3.17, 3.17, 3.29, 3.29]}, "next_atom_beyond_those_A": 4.32, "Voronoi_volume_A3": 15.7}, "nearest_atom_to_that_site_now_A": 1.59, "Pb_to_that_A": 5.18, "host_atoms_well_off_their_sites": 1, "over_the_lowest_form_eV": {"r²SCAN": 2.02}}, {"form": "H", "Pb": {"height_A": 1.63, "neighbours_A": {"Mo": [2.71, 2.73, 2.75, 2.88, 2.93, 2.96, 2.98, 2.99, 3.21, 3.38, 3.49]}, "next_atom_beyond_those_A": 3.85, "Voronoi_volume_A3": 20.7, "from_the_nearest_Mo_site_A": 0.44, "Bader_charge_e": -0.4}, "emptiest_Mo_site_before_it_was_emptied": {"height_A": 2.86, "neighbours_A": {"Mo": [2.68, 2.68, 2.69, 2.71, 2.73, 2.73, 2.8, 2.97, 3.02, 3.12, 3.12, 3.13, 3.16, 3.16]}, "next_atom_beyond_those_A": 4.42, "Voronoi_volume_A3": 15.7}, "nearest_atom_to_that_site_now_A": 2.25, "Pb_to_that_A": 2.25, "over_the_lowest_form_eV": {"r²SCAN": 2.24}}], "lowest_form_over_the_lowest_state_of_Pb_here_eV": {"r²SCAN": 1.04, "PBEsol": 1.03, "RPBE": 0.96}, "main_hops": [{"hop": 1, "between_forms": ["E", "C"], "atoms_that_move_A": [["Pb", 2.6]], "Pb_at_the_top": {"height_A": 1.23, "neighbours_A": {"Mo": [2.67, 2.74, 2.87, 2.98, 3.0, 3.19, 3.3, 3.33, 3.37]}, "next_atom_beyond_those_A": 3.41, "Voronoi_volume_A3": 23.5, "Bader_charge_e": -0.12}, "top_over_its_two_ends_eV": {"r²SCAN": [0.13, 1.05]}, "top_over_the_lowest_form_eV": {"r²SCAN": 2.11}}, {"hop": 2, "between_forms": ["E", "D"], "atoms_that_move_A": [["Mo", 2.4]], "Mo_at_the_top": {"height_A": 0.13, "neighbours_A": {"Mo": [2.61, 2.63, 2.74, 2.79, 2.81, 2.82]}, "next_atom_beyond_those_A": 3.15, "Voronoi_volume_A3": 20.9, "Bader_charge_e": 0.06}, "top_over_its_two_ends_eV": {"r²SCAN": [0.55, 1.0]}, "top_over_the_lowest_form_eV": {"r²SCAN": 2.53}}, {"hop": 3, "between_forms": ["F", "H"], "atoms_that_move_A": [["Mo", 2.52], ["Mo", 1.26]], "Mo_at_the_top": {"height_A": 2.04, "neighbours_A": {"Mo": [2.49, 2.53, 2.64, 2.68, 2.77]}, "next_atom_beyond_those_A": 3.23, "Voronoi_volume_A3": 19.2, "Bader_charge_e": 0.05}, "top_over_its_two_ends_eV": {"r²SCAN": [1.14, 0.88]}, "top_over_the_lowest_form_eV": {"r²SCAN": 3.12}}, {"hop": 4, "between_forms": ["G", "B"], "atoms_that_move_A": [["Mo", 3.16], ["Pb", 1.62], ["Mo", 1.31]], "Pb_at_the_top": {"height_A": 1.38, "neighbours_A": {"Mo": [2.72, 2.73, 2.78, 2.8, 2.8, 2.82, 2.95, 2.98, 3.17, 3.31]}, "next_atom_beyond_those_A": 3.49, "Voronoi_volume_A3": 18.7, "Bader_charge_e": -0.46}, "top_over_its_two_ends_eV": {"r²SCAN": [1.13, 2.73]}, "top_over_the_lowest_form_eV": {"r²SCAN": 3.15}}], "lowest_route_along_[1-10]": {"hops_in_a_repeat": 22, "repeat_A": {"[1-10]": 4.46, "[22-1]": 0.0}, "highest_hop": 2, "migration_barrier_eV": {"r²SCAN": 2.53, "PBEsol": 2.54, "RPBE": 2.34}}, "lowest_route_along_[22-1]": {"highest_hop": 4, "migration_barrier_eV": {"r²SCAN": 3.15, "PBEsol": 3.12, "RPBE": 3.01}}}, {"defect": "Pb as an interstitial, or on a site beside an interstitial Mo atom", "searched": {"PET-MAD": {"starts": 194, "forms": 142, "paths": 1383}, "r²SCAN": {"forms": 25, "paths": 20, "further_tops_looked_at": 38}}, "forms": [{"form": "A", "Pb": {"height_A": 0.09, "neighbours_A": {"Mo": [2.88, 3.08, 3.13, 3.13, 3.14, 3.15, 3.16, 3.16, 3.17, 3.22, 3.25, 3.28, 3.28, 3.37, 3.37, 3.38, 3.38, 3.75, 3.76]}, "next_atom_beyond_those_A": 4.72, "Voronoi_volume_A3": 20.8, "from_the_nearest_Mo_site_A": 0.22, "Bader_charge_e": -0.02}, "Mo_atom_farthest_off_a_site": {"height_A": 0.07, "neighbours_A": {"Mo": [2.36, 2.57, 2.58, 2.6, 2.73, 2.76, 2.77]}, "next_atom_beyond_those_A": 3.27, "Voronoi_volume_A3": 16.0, "from_the_nearest_Mo_site_A": 1.21}, "Pb_to_that_A": 3.28, "host_atoms_well_off_their_sites": 2, "over_the_lowest_form_eV": {"r²SCAN": 0.0}}, {"form": "B", "Pb": {"height_A": 0.09, "neighbours_A": {"Mo": [2.88, 3.1, 3.11, 3.14, 3.14, 3.16, 3.16, 3.16, 3.16, 3.22, 3.25, 3.28, 3.28, 3.36, 3.36, 3.4, 3.4, 3.75, 3.76]}, "next_atom_beyond_those_A": 4.72, "Voronoi_volume_A3": 20.8, "from_the_nearest_Mo_site_A": 0.22, "Bader_charge_e": -0.02}, "Mo_atom_farthest_off_a_site": {"height_A": 0.13, "neighbours_A": {"Mo": [2.36, 2.56, 2.58, 2.61, 2.74, 2.75, 2.77]}, "next_atom_beyond_those_A": 3.28, "Voronoi_volume_A3": 16.0, "from_the_nearest_Mo_site_A": 1.2}, "Pb_to_that_A": 3.28, "host_atoms_well_off_their_sites": 2, "over_the_lowest_form_eV": {"r²SCAN": 0.03}}, {"form": "C", "Pb": {"height_A": 0.09, "neighbours_A": {"Mo": [2.88, 3.09, 3.11, 3.12, 3.13, 3.16, 3.16, 3.16, 3.16, 3.22, 3.25, 3.28, 3.28, 3.36, 3.37, 3.39, 3.4, 3.75, 3.75]}, "next_atom_beyond_those_A": 4.72, "Voronoi_volume_A3": 20.8, "from_the_nearest_Mo_site_A": 0.22, "Bader_charge_e": -0.02}, "Mo_atom_farthest_off_a_site": {"height_A": 0.08, "neighbours_A": {"Mo": [2.36, 2.57, 2.59, 2.59, 2.73, 2.75, 2.76]}, "next_atom_beyond_those_A": 3.28, "Voronoi_volume_A3": 16.0, "from_the_nearest_Mo_site_A": 1.21}, "Pb_to_that_A": 3.28, "host_atoms_well_off_their_sites": 2, "over_the_lowest_form_eV": {"r²SCAN": 0.06}}, {"form": "D", "Pb": {"height_A": 0.38, "neighbours_A": {"Mo": [2.57, 2.64, 2.71, 2.79, 2.88, 2.96, 2.96, 2.97, 2.97, 3.22, 3.22]}, "next_atom_beyond_those_A": 3.84, "Voronoi_volume_A3": 17.6, "from_the_nearest_Mo_site_A": 1.53, "Bader_charge_e": -0.57}, "host_atoms_well_off_their_sites": 1, "over_the_lowest_form_eV": {"r²SCAN": 1.15}}, {"form": "E", "Pb": {"height_A": 1.72, "neighbours_A": {"Mo": [2.69, 2.7, 2.73, 2.76, 2.83, 2.93, 2.94, 2.98, 3.06]}, "next_atom_beyond_those_A": 3.39, "Voronoi_volume_A3": 18.4, "from_the_nearest_Mo_site_A": 0.59, "Bader_charge_e": -0.39}, "Mo_atom_farthest_off_a_site": {"height_A": 1.17, "neighbours_A": {"Mo": [2.28, 2.53, 2.56, 2.58, 2.66, 2.97], "Pb": [2.73]}, "next_atom_beyond_those_A": 3.16, "Voronoi_volume_A3": 15.5, "from_the_nearest_Mo_site_A": 1.48}, "Pb_to_that_A": 2.73, "host_atoms_well_off_their_sites": 1, "over_the_lowest_form_eV": {"r²SCAN": 1.32}}, {"form": "F", "Pb": {"height_A": 1.22, "neighbours_A": {"Mo": [2.58, 2.65, 2.72, 2.75, 2.75, 2.75, 2.75, 2.95, 3.11, 3.11, 3.34]}, "next_atom_beyond_those_A": 3.69, "Voronoi_volume_A3": 16.6, "from_the_nearest_Mo_site_A": 1.12, "Bader_charge_e": -0.55}, "Mo_atom_farthest_off_a_site": {"height_A": 0.3, "neighbours_A": {"Mo": [2.36, 2.48, 2.62, 2.62, 2.73, 2.76], "Pb": [2.65]}, "next_atom_beyond_those_A": 3.1, "Voronoi_volume_A3": 15.4, "from_the_nearest_Mo_site_A": 1.67}, "Pb_to_that_A": 2.65, "host_atoms_well_off_their_sites": 1, "over_the_lowest_form_eV": {"r²SCAN": 1.6}}], "lowest_form_over_the_lowest_state_of_Pb_here_eV": {"r²SCAN": 1.63, "PBEsol": 1.51, "RPBE": 1.42}, "main_hops": [{"hop": 1, "between_forms": ["D", "A"], "atoms_that_move_A": [["Mo", 2.7], ["Pb", 2.39], ["Mo", 1.78], ["Mo", 1.18]], "Pb_at_the_top": {"height_A": 0.11, "neighbours_A": {"Mo": [2.58, 2.65, 2.68, 2.69, 2.69, 2.71, 2.8, 3.13, 3.2]}, "next_atom_beyond_those_A": 3.61, "Voronoi_volume_A3": 17.2, "Bader_charge_e": -0.55}, "top_over_its_two_ends_eV": {"r²SCAN": [0.46, 1.62]}, "top_over_the_lowest_form_eV": {"r²SCAN": 1.62}}, {"hop": 2, "between_forms": ["E", "F"], "atoms_that_move_A": [["Mo", 2.18], ["Pb", 2.16], ["Mo", 1.7]], "Pb_at_the_top": {"height_A": 1.42, "neighbours_A": {"Mo": [2.57, 2.64, 2.72, 2.73, 2.77, 2.87, 3.13, 3.16, 3.18]}, "next_atom_beyond_those_A": 3.48, "Voronoi_volume_A3": 18.3, "Bader_charge_e": -0.42}, "top_over_its_two_ends_eV": {"r²SCAN": [1.08, 0.81]}, "top_over_the_lowest_form_eV": {"r²SCAN": 2.4}}], "lowest_route_along_[1-10]": {"hops_in_a_repeat": 8, "repeat_A": {"[1-10]": 4.46, "[22-1]": 0.0}, "highest_hop": 1, "migration_barrier_eV": {"r²SCAN": 1.62, "PBEsol": 1.68, "RPBE": 1.67}}, "lowest_route_along_[22-1]": {"hops_in_a_repeat": 11, "repeat_A": {"[1-10]": 2.23, "[22-1]": 4.73}, "highest_hop": 2, "migration_barrier_eV": {"r²SCAN": 2.4, "PBEsol": 2.47, "RPBE": 2.42}}}], "result": {"in the perfect crystal": {"carried_in_r²SCAN_by": "Pb in place of Mo, with one Mo vacancy", "activation_energy_eV": {"r²SCAN": 3.96, "PBEsol": 3.8, "RPBE": 3.53}}, "along [1-10]": {"carried_in_r²SCAN_by": "Pb as an interstitial, or on a site beside an interstitial Mo atom", "activation_energy_eV": {"r²SCAN": 3.25, "PBEsol": 3.19, "RPBE": 3.08}}, "along [22-1]": {"carried_in_r²SCAN_by": "Pb as an interstitial, or on a site beside an interstitial Mo atom", "activation_energy_eV": {"r²SCAN": 4.03, "PBEsol": 3.98, "RPBE": 3.83}}, "segregation_energy_eV_negative_if_bound": {"r²SCAN": -1.9, "PBEsol": -1.87, "RPBE": -1.88}, "easiest_top_over_the_lowest_state_in_the_perfect_crystal_eV": {"r²SCAN": 1.34, "PBEsol": 1.31, "RPBE": 1.21}, "easiest_direction_less_the_perfect_crystal_eV": {"r²SCAN": -0.71, "PBEsol": -0.62, "RPBE": -0.45}, "agreement": "The methods agree on the sign. In r²SCAN, PBEsol and RPBE the activation energy is lower along the boundary. They span 0.26 eV, or 37% of the largest.", "with_the_segregation_energy_counted": {"about": "That difference plus the segregation energy is the change in the activation energy of the flux of Pb, while it's dilute and in equilibrium with the perfect crystal. A strongly bound one soon fills its sites, and then gains less.", "easiest_direction_less_the_perfect_crystal_eV": {"r²SCAN": -2.61, "PBEsol": -2.49, "RPBE": -2.32}, "agreement": "The methods agree on the sign. In r²SCAN, PBEsol and RPBE that flux has a lower activation energy along the boundary. They span 0.29 eV, or 11% of the largest."}, "log10_rates": {"about": "The common logarithm of (kT/h) exp(−E/kT), per second, with that activation energy as E. The prefactor is assumed, and entropies and correlation are left out, so it may be off by a few powers of ten.", "at_100_C": {"easiest direction": {"r²SCAN": -31.0, "PBEsol": -30.2, "RPBE": -28.7, "spread": 2.3}, "perfect crystal": {"r²SCAN": -40.6, "PBEsol": -38.4, "RPBE": -34.8, "spread": 5.8}}, "at_400_C": {"easiest direction": {"r²SCAN": -11.2, "PBEsol": -10.7, "RPBE": -9.9, "spread": 1.3}, "perfect crystal": {"r²SCAN": -16.5, "PBEsol": -15.3, "RPBE": -13.3, "spread": 3.2}}}}, "structures": {"of": "Pb as an interstitial, or on a site beside an interstitial Mo atom, at the boundary, relaxed in r²SCAN", "cell_A": [[8.9117, 0.0, 0.0], [0.0, 9.4523, 0.0], [0.0, 0.0, 27.2938]], "boundary_at_z_A": 13.65, "symbols": "Mo Mo Mo Mo Mo Mo Mo Mo Mo Mo Mo Mo Mo Mo Mo Mo Mo Mo Mo Mo Mo Mo Mo Mo Mo Mo Mo Mo Mo Mo Mo Mo Mo Mo Mo Mo Mo Mo Mo Mo Mo Mo Mo Mo Mo Mo Mo Mo Mo Mo Mo Mo Mo Mo Mo Mo Mo Mo Mo Mo Mo Mo Mo Mo Mo Mo Mo Mo Mo Mo Mo Mo Mo Mo Mo Mo Mo Mo Mo Mo Mo Mo Mo Mo Mo Mo Mo Mo Mo Mo Mo Mo Mo Mo Mo Mo Mo Mo Mo Mo Mo Mo Mo Mo Mo Mo Mo Mo Mo Mo Mo Mo Mo Mo Mo Mo Mo Mo Mo Mo Mo Mo Mo Mo Mo Mo Mo Mo Mo Mo Mo Mo Mo Mo Mo Mo Mo Mo Mo Mo Mo Mo Mo Mo Pb", "lowest_form_A": [[1.11, 3.7, 0.08], [1.11, 1.07, 0.3], [-1.11, 3.19, 1.47], [3.34, 0.53, 25.36], [-1.11, 3.08, 26.03], [5.57, 3.7, 0.08], [5.57, 1.07, 0.3], [3.34, 3.19, 1.47], [7.8, 0.53, 25.36], [3.34, 3.08, 26.03], [3.34, 8.43, 0.08], [3.34, 5.8, 0.3], [1.11, 7.92, 1.47], [5.57, 5.26, 25.36], [1.11, 7.8, 26.03], [7.8, 8.43, 0.08], [7.8, 5.8, 0.3], [5.57, 7.92, 1.47], [10.03, 5.26, 25.36], [5.57, 7.8, 26.03], [3.34, 0.62, 2.07], [1.12, 2.65, 2.84], [1.12, 0.06, 3.53], [3.34, 2.12, 4.32], [1.11, 4.24, 5.01], [1.12, 1.61, 5.77], [-1.12, 3.72, 6.48], [3.35, 1.07, 7.26], [1.11, 3.18, 7.94], [1.11, 0.55, 8.71], [-1.12, 2.65, 9.42], [3.36, -0.0, 10.2], [1.12, 2.11, 10.89], [-1.04, 4.22, 11.5], [3.29, 1.47, 12.3], [1.12, 0.73, 13.71], [4.39, 3.53, 13.72], [3.29, 1.47, 15.19], [-1.05, 4.16, 15.97], [1.11, 2.05, 16.59], [1.11, 4.68, 17.33], [-1.12, 2.57, 18.08], [1.11, 0.47, 18.76], [1.11, 3.09, 19.54], [3.35, 0.99, 20.22], [-1.12, 3.63, 21.02], [1.11, 1.51, 21.72], [1.11, 4.14, 22.46], [3.34, 2.02, 23.17], [-1.11, 4.68, 23.96], [1.11, 2.56, 24.67], [7.8, 0.62, 2.07], [5.57, 2.65, 2.84], [5.57, 0.05, 3.54], [7.8, 2.12, 4.32], [5.57, 4.24, 5.01], [5.57, 1.61, 5.78], [3.34, 3.72, 6.48], [7.79, 1.07, 7.26], [5.57, 3.18, 7.98], [5.57, 0.56, 8.74], [3.35, 2.65, 9.42], [7.78, -0.0, 10.2], [5.57, 2.14, 10.99], [3.27, 4.22, 11.5], [7.85, 1.47, 12.3], [5.57, 1.02, 13.73], [6.75, 3.53, 13.71], [7.84, 1.47, 15.19], [3.27, 4.16, 15.97], [5.57, 2.09, 16.49], [5.57, 4.66, 17.28], [3.35, 2.57, 18.08], [5.57, 0.47, 18.73], [5.57, 3.1, 19.51], [7.79, 0.99, 20.22], [3.34, 3.63, 21.02], [5.57, 1.52, 21.71], [5.57, 4.14, 22.46], [7.8, 2.02, 23.17], [3.34, 4.68, 23.96], [5.57, 2.56, 24.67], [5.57, 5.35, 2.07], [3.34, 7.38, 2.84], [3.34, 4.78, 3.53], [5.57, 6.84, 4.32], [3.34, 8.97, 5.01], [3.35, 6.34, 5.76], [1.11, 8.44, 6.47], [5.57, 5.8, 7.27], [3.35, 7.91, 7.97], [3.35, 5.29, 8.69], [1.12, 7.4, 9.41], [5.57, 4.74, 10.23], [3.35, 6.88, 10.93], [1.12, 8.86, 11.6], [5.57, 6.32, 12.37], [3.29, 5.86, 13.74], [3.37, 8.38, 14.02], [5.57, 6.22, 15.13], [1.11, 8.8, 15.86], [3.36, 6.79, 16.58], [3.36, 9.38, 17.27], [1.11, 7.33, 18.07], [3.34, 5.21, 18.8], [3.34, 7.83, 19.52], [5.57, 5.72, 20.22], [1.12, 8.36, 21.02], [3.35, 6.25, 21.73], [3.34, 8.87, 22.46], [5.57, 6.75, 23.17], [1.12, 9.41, 23.96], [3.34, 7.28, 24.67], [10.03, 5.35, 2.06], [7.8, 7.38, 2.84], [7.8, 4.78, 3.53], [10.03, 6.85, 4.31], [7.8, 8.97, 5.01], [7.79, 6.34, 5.76], [5.57, 8.44, 6.49], [10.03, 5.8, 7.25], [7.79, 7.91, 7.97], [7.79, 5.29, 8.69], [5.57, 7.39, 9.45], [10.03, 4.76, 10.16], [7.79, 6.88, 10.92], [5.57, 8.89, 11.7], [10.03, 6.4, 12.31], [7.85, 5.86, 13.74], [7.77, 8.38, 14.02], [10.02, 6.33, 15.19], [5.57, 8.83, 15.76], [7.78, 6.8, 16.58], [7.78, 9.38, 17.27], [5.57, 7.31, 18.04], [7.8, 5.21, 18.8], [7.79, 7.83, 19.52], [10.03, 5.72, 20.24], [5.57, 8.36, 21.0], [7.8, 6.25, 21.73], [7.8, 8.87, 22.46], [10.03, 6.75, 23.18], [5.57, 9.41, 23.96], [7.8, 7.28, 24.67], [1.12, 3.61, 13.74]], "top_of_the_easiest_route_A": [[1.11, 3.7, 0.08], [1.11, 1.07, 0.3], [-1.11, 3.19, 1.47], [3.34, 0.53, 25.36], [-1.11, 3.08, 26.03], [5.57, 3.7, 0.08], [5.57, 1.07, 0.3], [3.34, 3.19, 1.47], [7.8, 0.53, 25.36], [3.34, 3.08, 26.03], [3.34, 8.43, 0.08], [3.34, 5.8, 0.3], [1.11, 7.92, 1.47], [5.57, 5.26, 25.36], [1.11, 7.8, 26.03], [7.8, 8.43, 0.08], [7.8, 5.8, 0.3], [5.57, 7.92, 1.47], [10.03, 5.26, 25.36], [5.57, 7.8, 26.03], [3.34, 0.63, 2.07], [1.11, 2.66, 2.84], [1.11, 0.06, 3.53], [3.34, 2.13, 4.32], [1.11, 4.25, 5.01], [1.11, 1.62, 5.78], [-1.12, 3.73, 6.48], [3.33, 1.1, 7.27], [1.1, 3.2, 7.97], [1.13, 0.58, 8.73], [-1.12, 2.64, 9.44], [3.33, 0.02, 10.2], [1.11, 2.15, 10.97], [-1.24, 4.37, 11.35], [3.39, 1.57, 12.34], [1.2, 0.99, 13.77], [2.16, 3.64, 13.79], [3.4, 1.48, 15.18], [-1.16, 4.15, 15.99], [1.13, 2.05, 16.55], [1.13, 4.64, 17.28], [-1.1, 2.56, 18.08], [1.12, 0.45, 18.74], [1.12, 3.08, 19.52], [3.34, 0.98, 20.23], [-1.11, 3.62, 21.02], [1.12, 1.5, 21.71], [1.12, 4.13, 22.47], [3.34, 2.01, 23.18], [-1.11, 4.68, 23.96], [1.12, 2.55, 24.67], [7.8, 0.63, 2.07], [5.57, 2.66, 2.84], [5.57, 0.06, 3.53], [7.8, 2.13, 4.31], [5.57, 4.25, 5.01], [5.56, 1.62, 5.77], [3.33, 3.72, 6.49], [7.8, 1.1, 7.23], [5.56, 3.2, 7.95], [5.54, 0.57, 8.71], [3.34, 2.67, 9.45], [7.8, -0.01, 10.04], [5.58, 2.12, 10.93], [3.42, 4.22, 11.6], [7.74, 0.95, 12.29], [5.56, 1.03, 13.74], [5.36, 3.63, 13.95], [7.74, 1.35, 15.26], [3.43, 4.13, 15.92], [5.57, 2.03, 16.6], [5.58, 4.66, 17.3], [3.35, 2.55, 18.08], [5.57, 0.44, 18.77], [5.58, 3.08, 19.53], [7.81, 0.97, 20.24], [3.35, 3.61, 21.02], [5.57, 1.5, 21.72], [5.57, 4.13, 22.47], [7.8, 2.01, 23.18], [3.34, 4.68, 23.96], [5.57, 2.55, 24.67], [5.57, 5.35, 2.06], [3.34, 7.38, 2.83], [3.34, 4.78, 3.54], [5.56, 6.85, 4.31], [3.34, 8.98, 5.01], [3.34, 6.35, 5.77], [1.11, 8.46, 6.48], [5.56, 5.82, 7.25], [3.33, 7.92, 7.97], [3.32, 5.3, 8.71], [1.11, 7.41, 9.44], [5.53, 4.79, 10.16], [3.33, 6.88, 10.95], [1.18, 8.89, 11.7], [5.58, 6.39, 12.35], [3.39, 5.86, 13.74], [3.36, 8.41, 13.99], [5.59, 6.28, 15.16], [1.14, 8.79, 15.78], [3.35, 6.77, 16.57], [3.35, 9.36, 17.28], [1.12, 7.29, 18.05], [3.34, 5.18, 18.8], [3.34, 7.81, 19.52], [5.57, 5.7, 20.24], [1.12, 8.34, 21.01], [3.35, 6.24, 21.73], [3.34, 8.86, 22.46], [5.57, 6.74, 23.18], [1.12, 9.4, 23.96], [3.34, 7.28, 24.67], [10.02, 5.35, 2.07], [7.8, 7.38, 2.83], [7.8, 4.78, 3.54], [10.02, 6.85, 4.32], [7.79, 8.98, 5.01], [7.79, 6.35, 5.74], [5.56, 8.46, 6.47], [10.03, 5.81, 7.27], [7.8, 7.92, 7.94], [7.79, 5.33, 8.66], [5.56, 7.42, 9.43], [10.03, 4.77, 10.22], [7.79, 6.96, 10.96], [5.5, 8.89, 11.65], [10.03, 6.37, 12.36], [7.75, 5.82, 13.76], [7.8, 8.32, 14.17], [10.04, 6.24, 15.16], [5.56, 8.8, 15.82], [7.81, 6.77, 16.59], [7.8, 9.34, 17.32], [5.58, 7.29, 18.07], [7.81, 5.19, 18.81], [7.81, 7.81, 19.53], [10.04, 5.7, 20.23], [5.57, 8.35, 21.02], [7.8, 6.24, 21.73], [7.8, 8.86, 22.47], [10.03, 6.74, 23.17], [5.57, 9.4, 23.96], [7.8, 7.28, 24.67], [-0.47, 3.23, 13.54]]}, "notes_on_the_results": {"doubts": ["For Pb as an interstitial, or on a site beside an interstitial Mo atom, at the boundary: its highest hop along [1-10] moves 4 atoms at once, by 8.1 Å in all, in a cell only 8.9 Å wide, so its barrier may depend on that width."]}, "run_times": ["search for forms and paths on the learned potential PET-MAD, 35 runs (127 to 145 atoms): 2 to 4,448 s each on 8 vCPUs (AMD EPYC 9755).", "search for forms and paths on the learned potential PET-MAD, 3 runs (143 to 145 atoms): 60 to 9,948 s each on 16 vCPUs (AMD EPYC 9755).", "force constants on the learned potential PET-MAD, from which DFT's optimiser starts, 32 runs (143 to 145 atoms): 39 to 367 s each on 8 vCPUs (AMD EPYC 9755).", "r²SCAN relaxations of forms, paths and saddles in the DFT code, 42 runs (143 to 145 atoms): 15 to 208 s each on one H100.", "r²SCAN single point, with a search for lower electronic states, in the DFT code, 26 runs (127 to 145 atoms): 32 to 60 s each on one H100.", "PBEsol stresses of the perfect crystal, for its lattice, in the DFT code (1 atoms): 5 s on 16 vCPUs (AMD EPYC).", "PBEsol single point, with a search for lower electronic states, in the DFT code, 12 runs (127 to 145 atoms): 21 to 30 s each on one H100.", "RPBE stresses of the perfect crystal, for its lattice, in the DFT code (1 atoms): 4 s on 16 vCPUs (AMD EPYC).", "RPBE single point, with a search for lower electronic states, in the DFT code, 12 runs (127 to 145 atoms): 16 to 26 s each on one H100.", "r²SCAN single point, with a search for lower electronic states, in the DFT code (144 atoms): 53 s on one H200.", "PBEsol single point, with a search for lower electronic states, in the DFT code (144 atoms): 33 s on one H200.", "RPBE single point, with a search for lower electronic states, in the DFT code (144 atoms): 27 s on one H200.", "r²SCAN relaxations of forms, paths and saddles in the DFT code, 5 runs (127 to 128 atoms): 329 to 1,185 s each on 8 vCPUs (AMD EPYC 9755).", "r²SCAN single point, with a search for lower electronic states, in the DFT code (128 atoms): 265 s on 16 vCPUs (AMD EPYC).", "PBEsol single point, with a search for lower electronic states, in the DFT code (128 atoms): 143 s on 16 vCPUs (AMD EPYC).", "RPBE single point, with a search for lower electronic states, in the DFT code (128 atoms): 108 s on 16 vCPUs (AMD EPYC)."]}